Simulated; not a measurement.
{"property": "core-level binding energies and their shifts (XPS)", "surface": "bare RuAl(110)", "species": "Ru(EtCp)(dmpd) ((2,4-dimethylpentadienyl)(ethylcyclopentadienyl)ruthenium), adsorbed whole. Its Ru is bonded to 2 Al and 1 Ru of the surface; 5 of its C are each bonded to 1 Ru of the surface; 3 of its H are each bonded to 1 Ru of the surface. Within the adsorbate 3 Ru–C bonds opened.", "structure_from": "r²SCAN+rVV10 in our DFT code relaxed it, after a search with a learned potential. It's the lowest structure found in which the adsorbate stays whole, and its reactions, which may lead lower, weren't searched for. In that functional it lies at -3.01 eV from the clean slab and the free adsorbate.", "series": ["Core levels after adsorption of compounds of Ru on bare RuAl(110), changing the ligands"], "slab": "The slab was cut from the bulk crystal, with 4 atomic layers. The lowest 2 are held at the bulk's places. Here its cell has 33 Ru, 32 Al, 14 C and 20 H in all, on 1.00 nm², which makes 1.00 of the added species per nm².", "definition": "A binding energy is the energy that takes one electron out of that atom's core shell, with the other electrons relaxed and the nuclei held, as in the main line of an X-ray photoelectron spectrum (XPS). It counts from the Fermi level. For a shift from a gas, the clean face's work function is added. A shift is this line less the other, so that a positive one is a higher binding energy. Its initial-state part is the change in the depth of the shell's Kohn–Sham level without a hole, and its final-state part is the rest, which is negative where the hole is better screened. Satellites, multiplets and vibrations are left out.", "method": "Plane-wave PAW DFT in VASP 6.6.1, in r²SCAN, RPBE and PBEsol, all on that one structure, with a cutoff of 450 eV, real-space projectors, Gaussian smearing of 0.15 eV, a Γ-centred 3×3 mesh, and the Coulomb kernel cut off across the vacuum. The PAW files are Ru, Al_GW, C and H. Each energy is the difference of two self-consistent total energies, with and without the hole (ΔSCF). The hole is spherical and has no spin, and the rest of the core is frozen. The runs have no spin. The electron goes to the Fermi level. Our own classical correction, for a charge and its mirror image with the calculated dipole, takes out the repulsion of the hole's periodic images. Charges are Bader's, from critic2, and count the hole's own. They're only a rough guide to a shift, since a hole makes its atom's basin swell, and the border between two atoms of one element moves easily. So a species' gain of Bader electrons overstates what the hole draws from the slab, most of all where its atom is bonded to the surface. A bond here is a distance within about 0.4 Å of the sum of two covalent radii.", "scale": "The calculation gives only differences, so each functional is made to match one measured line of each element, which no shift depends on: Ru 3d5/2 at 280 eV from the Fermi level in ruthenium (as given by the X-Ray Data Booklet); C 1s at 290.84 eV in CH4 gas (as given by Wang and Chong, 2025); Al 2p3/2 at 72.7 eV from the Fermi level in aluminium (as given by Preobrajenski et al., 2021).", "known_errors": "Our lab check was on faces of metals, clean and with atoms or small molecules. r²SCAN missed 19 measured shifts of the substrate's own top atoms by 0.07 eV on average, or 20% of their mean size (RPBE by 0.06 eV and PBEsol by 0.06 eV), and by 0.1 at most, and had the right sign in 15 of the 15 of 0.2 eV or more. It missed 34 binding energies by 0.20 eV on average, or 0.05% (RPBE by 0.26 eV and PBEsol by 0.27 eV), and by 0.7 at most. In a change of those from one species or surface to another it missed by 0.29 eV, or 23% of the changes' mean size. That met our own marks. It had no case like this one, with such a species on this sort of substrate, so these values' errors may be larger. A transition metal's own line in a compound is less sure: r²SCAN missed 6 measured shifts of Ti, Cr, Fe and Co between gases by 0.45 eV on average, or 18% (HSE06 by 0.30 eV). The scale of Ru and Al is set in a metallic crystal, and carries over to other materials less well. On such scales r²SCAN's binding energies of gases were off from measurements by -0.1 to +0.1 eV for Sn, -1.2 to -0.3 eV for Ti, -1.1 to -0.3 eV for Cr, +0.3 to +0.4 eV for Fe and +0.2 to +0.9 eV for Co (at most 0.3%), and no other element was tested. A distance between such a line and another element's has that error too, and shifts between like compounds should be surer. On the molecules by which we chose the PAW files, r²SCAN's shifts differed on average from those of all-electron PySCF, whose whole core relaxes, by 0.34 eV for Ru (5%; 3 molecules; 0.07 eV in the final-state part alone), 0.05 eV for C (1%; 10 molecules; 0.03 eV in the final-state part alone) and 0.15 eV for Al (6%; 6 molecules; 0.09 eV in the final-state part alone). In tests on Al, Cu or Ru, a line moved by 0.02 eV on average and 0.07 at most with the holes twice as far apart, at the same coverage (6 holes, in PBEsol); by 0.01 eV on average and 0.02 at most with a finer k-mesh (6 holes, in PBEsol); by 0.04 eV on average and 0.14 at most with a cutoff of 600 eV and exact projectors (6 holes, in r²SCAN). At the top of a tall species the holes' distance moved one by 0.11 eV. No thicker slab of a metal was tested. No shift of a surface species from a free molecule was checked against measurements, and such a one also has the error of the face's vacuum level. The lines are for this coverage, and include the field of the species in the other cells. In three PBEsol tests outside metals, a quarter of the coverage moved a line by 0.14 to 0.37 eV, or 14 to 27% of the species' change to the vacuum level. A line also depends on its structure: bonds 0.02 Å shorter moved one molecule's Hf 4f by 0.22 eV.", "doubts_on_the_structure": ["It counts as whole, but has 3 Ru–C bonds stretched by over 18%, and so has gone part of the way to a reaction."], "not_calculated": "The lines of 3 further sorts of atom in or beside the species.", "substrate": {"about": "Its own lines are of a hole in a supercell of 128 atoms of the bulk crystal, at the slab's calculated lattice. The scales' crystals have lattices of their own, so even a pure metal's line can differ a little from the one that sets its scale.", "binding_energy_eV": {"Ru 3d5/2": {"r²SCAN": 278.67, "RPBE": 278.71, "PBEsol": 278.68}, "Al 2p3/2": {"r²SCAN": 71.62, "RPBE": 71.71, "PBEsol": 71.67}}, "clean_face's_work_function_eV": {"r²SCAN": 4.75, "RPBE": 4.58, "PBEsol": 4.8}, "work_function_with_the_species_in_r²SCAN_eV": 3.14}, "lines": [{"line": "Ru 3d5/2", "atom": "Ru1", "which_is": "Ru in Ru(EtCp)(dmpd), bonded to 7 C, and to 2 Al and Ru of the surface", "atoms_like_it_with_itself": 1, "bond_lengths_ang": {"C": "2.11 to 2.28", "surface Al": [2.55, 2.76], "surface Ru": [2.75]}, "height_over_the_clean_face's_outermost_heavy_atom_ang": 2.1, "binding_energy_eV": {"r²SCAN": 279.86, "RPBE": 279.84, "PBEsol": 279.81}, "shifts": [{"from": "the substrate's own line", "eV": {"r²SCAN": 1.19, "RPBE": 1.13, "PBEsol": 1.13}, "initial-state_part_in_r²SCAN_eV": 1.33, "final-state_part_in_r²SCAN_eV": -0.14}, {"from": "free Ru(EtCp)(dmpd)'s Ru bonded to 10 C", "eV": {"r²SCAN": -1.01, "RPBE": -1.08, "PBEsol": -0.92}, "initial-state_part_in_r²SCAN_eV": 1.84, "final-state_part_in_r²SCAN_eV": -2.85}], "in_r²SCAN": {"bader_charge_without_and_with_the_hole_e": [-0.05, -0.28], "species'_gain_of_bader_electrons_with_the_hole": 1.0, "correction_for_the_hole's_images_already_included_eV": 0.0}}, {"line": "C 1s", "atom": "C2", "which_is": "C in Ru(EtCp)(dmpd), bonded to 2 H and C, and to Ru of the surface", "atoms_like_it_with_itself": 1, "bond_lengths_ang": {"H": [1.08, 1.09], "C": [1.43], "surface Ru": [2.3]}, "height_over_the_clean_face's_outermost_heavy_atom_ang": 2.2, "binding_energy_eV": {"r²SCAN": 283.88, "RPBE": 283.9, "PBEsol": 283.98}, "shifts": [{"from": "free Ru(EtCp)(dmpd)'s C bonded to 2 H, C and Ru", "eV": {"r²SCAN": -0.41, "RPBE": -0.53, "PBEsol": -0.41}, "initial-state_part_in_r²SCAN_eV": 1.86, "final-state_part_in_r²SCAN_eV": -2.27}], "in_r²SCAN": {"bader_charge_without_and_with_the_hole_e": [-0.32, -1.29], "species'_gain_of_bader_electrons_with_the_hole": 0.82, "correction_for_the_hole's_images_already_included_eV": 0.0}}, {"line": "C 1s", "atom": "C3", "which_is": "C in Ru(EtCp)(dmpd), bonded to H and 2 C, and to Ru of the surface", "atoms_like_it_with_itself": 1, "bond_lengths_ang": {"H": [1.1], "C": [1.43, 1.5], "surface Ru": [2.22]}, "height_over_the_clean_face's_outermost_heavy_atom_ang": 2.3, "binding_energy_eV": {"r²SCAN": 284.12, "RPBE": 284.15, "PBEsol": 284.26}, "shifts": [{"from": "free Ru(EtCp)(dmpd)'s C bonded to H, 2 C and Ru (the one at 289.97 eV in r²SCAN, 1.43, 1.43 and 2.18 Å from its heavy neighbours)", "eV": {"r²SCAN": -1.11, "RPBE": -1.17, "PBEsol": -1.03}, "initial-state_part_in_r²SCAN_eV": 1.27, "final-state_part_in_r²SCAN_eV": -2.38}], "in_r²SCAN": {"bader_charge_without_and_with_the_hole_e": [-0.15, -1.14], "species'_gain_of_bader_electrons_with_the_hole": 0.91, "correction_for_the_hole's_images_already_included_eV": 0.0}}, {"line": "C 1s", "atom": "C4", "which_is": "C in Ru(EtCp)(dmpd), bonded to 2 H, C and Ru, and to Ru of the surface", "atoms_like_it_with_itself": 1, "bond_lengths_ang": {"H": [1.09, 1.2], "C": [1.43], "Ru": [2.11], "surface Ru": [2.22]}, "height_over_the_clean_face's_outermost_heavy_atom_ang": 2.4, "binding_energy_eV": {"r²SCAN": 284.23, "RPBE": 284.27, "PBEsol": 284.37}, "shifts": [{"from": "free Ru(EtCp)(dmpd)'s C bonded to 2 H, C and Ru", "eV": {"r²SCAN": -0.06, "RPBE": -0.15, "PBEsol": -0.01}, "initial-state_part_in_r²SCAN_eV": 2.21, "final-state_part_in_r²SCAN_eV": -2.27}], "in_r²SCAN": {"bader_charge_without_and_with_the_hole_e": [-0.32, -1.16], "species'_gain_of_bader_electrons_with_the_hole": 0.85, "correction_for_the_hole's_images_already_included_eV": -0.01}}, {"line": "C 1s", "atom": "C5", "which_is": "C in Ru(EtCp)(dmpd), bonded to H, 2 C and Ru, and to Ru of the surface", "atoms_like_it_with_itself": 1, "bond_lengths_ang": {"H": [1.14], "C": [1.45, 1.45], "Ru": [2.2], "surface Ru": [2.25]}, "height_over_the_clean_face's_outermost_heavy_atom_ang": 2.4, "binding_energy_eV": {"r²SCAN": 284.86, "RPBE": 284.86, "PBEsol": 284.97}, "shifts": [{"from": "free Ru(EtCp)(dmpd)'s C bonded to H, 2 C and Ru (the one at 289.82 eV in r²SCAN, 1.42, 1.43 and 2.20 Å from its heavy neighbours)", "eV": {"r²SCAN": -0.21, "RPBE": -0.32, "PBEsol": -0.18}, "initial-state_part_in_r²SCAN_eV": 2.12, "final-state_part_in_r²SCAN_eV": -2.33}], "in_r²SCAN": {"bader_charge_without_and_with_the_hole_e": [-0.28, -1.2], "species'_gain_of_bader_electrons_with_the_hole": 0.83, "correction_for_the_hole's_images_already_included_eV": 0.0}}, {"line": "C 1s", "atom": "C6", "which_is": "C in Ru(EtCp)(dmpd), bonded to 3 C, and to Ru of the surface", "atoms_like_it_with_itself": 1, "bond_lengths_ang": {"C": [1.43, 1.43, 1.5], "surface Ru": [2.14]}, "height_over_the_clean_face's_outermost_heavy_atom_ang": 2.4, "binding_energy_eV": {"r²SCAN": 284.68, "RPBE": 284.66, "PBEsol": 284.8}, "shifts": [{"from": "free Ru(EtCp)(dmpd)'s C bonded to 3 C and Ru (the one at 290.21 eV in r²SCAN, 1.43, 1.43, 1.51 and 2.15 Å from its heavy neighbours)", "eV": {"r²SCAN": -0.78, "RPBE": -0.87, "PBEsol": -0.75}, "initial-state_part_in_r²SCAN_eV": 1.36, "final-state_part_in_r²SCAN_eV": -2.14}], "in_r²SCAN": {"bader_charge_without_and_with_the_hole_e": [-0.09, -1.2], "species'_gain_of_bader_electrons_with_the_hole": 0.9, "correction_for_the_hole's_images_already_included_eV": 0.0}}, {"line": "C 1s", "atom": "C7", "which_is": "C in Ru(EtCp)(dmpd), bonded to 3 C and Ru", "atoms_like_it_with_itself": 1, "bond_lengths_ang": {"C": [1.43, 1.5, 1.52], "Ru": [2.23]}, "height_over_the_clean_face's_outermost_heavy_atom_ang": 2.9, "binding_energy_eV": {"r²SCAN": 284.24, "RPBE": 284.28, "PBEsol": 284.46}, "shifts": [{"from": "free Ru(EtCp)(dmpd)'s C bonded to 3 C and Ru (the one at 290.20 eV in r²SCAN, 1.43, 1.43, 1.50 and 2.15 Å from its heavy neighbours)", "eV": {"r²SCAN": -1.21, "RPBE": -1.25, "PBEsol": -1.09}, "initial-state_part_in_r²SCAN_eV": 1.29, "final-state_part_in_r²SCAN_eV": -2.5}], "in_r²SCAN": {"bader_charge_without_and_with_the_hole_e": [-0.02, -1.07], "species'_gain_of_bader_electrons_with_the_hole": 0.92, "correction_for_the_hole's_images_already_included_eV": -0.01}}, {"line": "C 1s", "atom": "C8", "which_is": "C in Ru(EtCp)(dmpd), bonded to 3 C and Ru", "atoms_like_it_with_itself": 1, "bond_lengths_ang": {"C": [1.41, 1.45, 1.49], "Ru": [2.28]}, "height_over_the_clean_face's_outermost_heavy_atom_ang": 3.1, "binding_energy_eV": {"r²SCAN": 284.75, "RPBE": 284.72, "PBEsol": 284.87}, "shifts": [{"from": "free Ru(EtCp)(dmpd)'s C bonded to 3 C and Ru (the one at 290.13 eV in r²SCAN, 1.42, 1.43, 1.50 and 2.23 Å from its heavy neighbours)", "eV": {"r²SCAN": -0.63, "RPBE": -0.76, "PBEsol": -0.63}, "initial-state_part_in_r²SCAN_eV": 1.69, "final-state_part_in_r²SCAN_eV": -2.32}], "in_r²SCAN": {"bader_charge_without_and_with_the_hole_e": [-0.08, -1.22], "species'_gain_of_bader_electrons_with_the_hole": 0.87, "correction_for_the_hole's_images_already_included_eV": -0.01}}, {"line": "C 1s", "atom": "C9", "which_is": "C in Ru(EtCp)(dmpd), bonded to H, 2 C and Ru", "atoms_like_it_with_itself": 3, "bond_lengths_ang": {"H": [1.08], "C": [1.41, 1.45], "Ru": [2.23]}, "height_over_the_clean_face's_outermost_heavy_atom_ang": 3.0, "binding_energy_eV": {"r²SCAN": 284.65, "RPBE": 284.62, "PBEsol": 284.71}, "shifts": [{"from": "free Ru(EtCp)(dmpd)'s C bonded to H, 2 C and Ru (the mean of 3 such atoms, at 289.86 eV in r²SCAN, which lie from 289.78 to 289.94)", "eV": {"r²SCAN": -0.46, "RPBE": -0.59, "PBEsol": -0.48}, "initial-state_part_in_r²SCAN_eV": 1.88, "final-state_part_in_r²SCAN_eV": -2.34}], "in_r²SCAN": {"bader_charge_without_and_with_the_hole_e": [-0.07, -1.23], "species'_gain_of_bader_electrons_with_the_hole": 0.83, "correction_for_the_hole's_images_already_included_eV": -0.01}}, {"line": "Ru 3d5/2", "atom": "Ru10", "which_is": "surface Ru bonded to 6 Al and 4 Ru, and to 3 C of the species", "atoms_like_it_with_itself": 1, "bond_lengths_ang": {"Al": [2.56, 2.61, 2.61, 2.66, 2.81, 2.89], "Ru": [2.91, 3.17, 3.22, 3.24], "species C": [2.14, 2.22, 2.3]}, "height_over_the_clean_face's_outermost_heavy_atom_ang": 0.4, "binding_energy_eV": {"r²SCAN": 279.44, "RPBE": 279.43, "PBEsol": 279.4}, "shifts": [{"from": "the substrate's own line", "eV": {"r²SCAN": 0.77, "RPBE": 0.72, "PBEsol": 0.71}, "initial-state_part_in_r²SCAN_eV": 0.7, "final-state_part_in_r²SCAN_eV": 0.07}], "in_r²SCAN": {"bader_charge_without_and_with_the_hole_e": [-1.07, -1.06], "correction_for_the_hole's_images_already_included_eV": 0.0}}, {"line": "Al 2p3/2", "atom": "Al11", "which_is": "surface Al bonded to 6 Ru and 3 Al, and to Ru of the species", "atoms_like_it_with_itself": 2, "bond_lengths_ang": {"Ru": [2.48, 2.54, 2.6, 2.61, 2.64, 2.66], "Al": [2.88, 2.92, 2.92], "species Ru": [2.55]}, "height_over_the_clean_face's_outermost_heavy_atom_ang": -0.1, "binding_energy_eV": {"r²SCAN": 71.71, "RPBE": 71.83, "PBEsol": 71.82}, "shifts": [{"from": "the substrate's own line", "eV": {"r²SCAN": 0.09, "RPBE": 0.12, "PBEsol": 0.15}, "initial-state_part_in_r²SCAN_eV": 0.24, "final-state_part_in_r²SCAN_eV": -0.15}], "in_r²SCAN": {"bader_charge_without_and_with_the_hole_e": [1.81, 0.36], "range_of_the_like_atoms'_initial-state_shifts_from_this_one_eV": [0.0, 0.1], "correction_for_the_hole's_images_already_included_eV": 0.0}}, {"line": "Ru 3d5/2", "atom": "Ru12", "which_is": "surface Ru bonded to H, 6 Al and 4 Ru", "atoms_like_it_with_itself": 1, "bond_lengths_ang": {"H": [2.07], "Al": [2.5, 2.55, 2.55, 2.57, 2.58, 2.61], "Ru": [2.94, 3.0, 3.0, 3.01]}, "height_over_the_clean_face's_outermost_heavy_atom_ang": 0.0, "binding_energy_eV": {"r²SCAN": 278.46, "RPBE": 278.51, "PBEsol": 278.5}, "shifts": [{"from": "the substrate's own line", "eV": {"r²SCAN": -0.2, "RPBE": -0.2, "PBEsol": -0.18}, "initial-state_part_in_r²SCAN_eV": -0.13, "final-state_part_in_r²SCAN_eV": -0.07}], "in_r²SCAN": {"bader_charge_without_and_with_the_hole_e": [-1.83, -1.65], "correction_for_the_hole's_images_already_included_eV": 0.0}}, {"line": "Ru 3d5/2", "atom": "Ru13", "which_is": "surface Ru bonded to H, 6 Al and 4 Ru, and to C and Ru of the species", "atoms_like_it_with_itself": 1, "bond_lengths_ang": {"H": [1.78], "Al": [2.53, 2.59, 2.62, 2.63, 2.64, 2.69], "Ru": [2.93, 3.03, 3.11, 3.17], "species C": [2.22], "species Ru": [2.75]}, "height_over_the_clean_face's_outermost_heavy_atom_ang": 0.2, "binding_energy_eV": {"r²SCAN": 279.14, "RPBE": 279.15, "PBEsol": 279.13}, "shifts": [{"from": "the substrate's own line", "eV": {"r²SCAN": 0.47, "RPBE": 0.45, "PBEsol": 0.45}, "initial-state_part_in_r²SCAN_eV": 0.51, "final-state_part_in_r²SCAN_eV": -0.04}], "in_r²SCAN": {"bader_charge_without_and_with_the_hole_e": [-1.44, -1.34], "correction_for_the_hole's_images_already_included_eV": 0.0}}], "agreement_of_the_functionals": {"shifts_whose_sign_they_agree_on": 12, "shifts_whose_sign_they_disagree_on": 0, "other_shifts_within_0.1_eV_of_zero_in_one_or_more": 2, "their_mean_span": "0.10 eV, or 17% of the shifts' mean size"}, "clean_face's_top_atoms'_binding_energies_in_r²SCAN_eV": ["Ru bonded to 6 Al and 4 Ru, 0.0 Å deep: 278.53", "Al bonded to 6 Ru and 4 Al, 0.0 Å deep: 71.71", "Al bonded to 8 Ru and 6 Al, 2.1 Å deep: 71.68", "Ru bonded to 8 Al and 6 Ru, 2.1 Å deep: 278.81"], "structure": {"about": "In Å, with z along the outward normal. The atoms with lines are numbered, and the rest of the species and the slab's nearest atoms follow.", "cell_ang": [[11.907, 0.0, 0.0], [-5.954, 8.42, 0.0], [0.0, 0.0, 22.0]], "atoms": ["Ru1 0.00 0.00 0.00", "C2 3.58 -0.77 0.07", "C3 1.99 -2.61 0.19", "C4 -0.47 -2.04 0.23", "C5 -0.24 2.18 0.24", "C6 3.34 -2.16 0.31", "C7 0.83 -1.90 0.82", "C8 0.92 1.82 1.02", "C9 -1.39 1.53 0.84", "Ru10 2.85 -1.97 -1.75", "Al11 1.32 0.17 -2.18", "Ru12 2.78 2.34 -2.14", "Ru13 -0.31 -1.89 -1.97", "C 2.29 2.42 0.97", "C 2.32 3.84 1.51", "C 0.48 0.93 2.02", "C -0.94 0.75 1.93", "H -0.29 3.16 -0.34", "H 2.99 1.78 1.52", "H 2.68 2.44 -0.08", "H 1.95 3.88 2.53", "H 1.70 4.50 0.89", "H 3.34 4.23 1.48", "H 1.12 0.47 2.75", "H -1.55 0.12 2.55", "H -2.42 1.66 0.52", "C 4.43 -3.03 0.88", "C 0.93 -2.03 2.33", "H 4.59 -0.42 0.27", "H 2.80 -0.07 0.31", "H 5.41 -2.80 0.45", "H 4.21 -4.09 0.73", "H 4.49 -2.86 1.97", "H 1.89 -3.69 0.37", "H 1.83 -1.56 2.73", "H 1.00 -3.10 2.58", "H 0.06 -1.64 2.85", "H -0.51 -2.94 -0.55", "H -1.35 -2.18 0.86", "Ru -0.23 2.25 -2.01", "Al 4.25 4.36 -2.22", "Ru 2.77 0.15 -4.20", "Al 4.24 0.21 -2.15", "Al -1.77 0.18 -2.12", "Ru -0.23 0.17 -4.19", "Al 4.25 2.27 -4.23", "Al 1.25 4.38 -2.22", "Al 4.23 -4.07 -2.24", "Al 1.25 2.27 -4.21", "Al 1.25 -3.98 -2.20", "Al -1.71 -1.92 -4.21", "Al 1.25 -1.92 -4.16", "Ru 5.73 -1.94 -2.16", "Al 4.22 -1.95 -4.21", "Ru 2.68 -6.14 -2.17", "Ru -3.23 -1.97 -2.15", "Ru 2.75 4.37 -4.26", "Ru 5.78 2.26 -2.13", "Ru -0.23 -4.02 -4.24", "Ru 2.73 -4.03 -4.23"]}, "run_times": ["the ground state of a slab in VASP, in PBEsol and then RPBE and then r²SCAN (99 atoms): 1,276 s on 16 vCPUs (AMD EPYC).", "a core hole of a slab in VASP, in PBEsol and then RPBE and then r²SCAN, 13 runs (99 atoms): 897 to 1,559 s each on 16 vCPUs (AMD EPYC, Intel Xeon)."]}